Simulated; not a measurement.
{"formula": "InPO4", "space_group": "Pnma", "property": "Seebeck coefficient against doping and temperature", "of": {"carriers": "electrons"}, "method": {"name": "Boltzmann equation at a constant relaxation time, on r²SCAN's bands with spin–orbit coupling", "program": "The DFT code and BoltzTraP2 26.3.1", "known_error": "In our only tests with gaps over 1 eV in r²SCAN, on three oxides and TiCoSb, whose gaps reach 2.2 eV, it fell short of all 14 measured coefficients, typically by a third. Our checks add no k-points between the lines that a note describes, so a value can occasionally be off by several times what they show, above all where many bands cross near an edge, as in a supercell."}, "notes": ["Each mass is that of one parabolic band with as many electrons and the same conductivity or Seebeck coefficient.", "The values without an axis are for grains of all orientations side by side.", "While one sign of carrier conducts, the coefficient depends on how the relaxation time changes with energy, and not on its length. The second set of values has scattering in proportion to the density of states, which in doped crystals missed measurements by more, nearly always falling short, and sometimes had the wrong sign.", "The highest power factor is sought among the dopings of 10¹⁷ to 10²¹ per cm³ that give the coefficient the carriers' own sign, and leave the Fermi level within 0.5 eV of the gap.", "Doping only moves the Fermi level in the static crystal's bands, which is crude at 10²¹ per cm³. Phonon drag and polarons are left out, and whether the crystal can be so doped or so heated isn't calculated.", "The remaining notes are on the crystal's structure and ground state.", "A real form can lie above another if it is made at high pressure or temperature. DFT can also misrank two forms, as r²SCAN puts rutile above anatase, and hcp Co above bcc.", "The gap in r²SCAN is typically 20 to 30% too narrow, by our tests."], "values": {"net_doping_per_cm3": [1e+18, 1e+19, 1e+20, 1e+21], "seebeck_coefficient_microvolt_per_K": {"300 K": [-379, -191, -58, null], "600 K": [-470, -275, -108, null], "900 K": [-523, -327, -147, null]}, "seebeck_coefficient_with_scattering_by_density_of_states_microvolt_per_K": {"300 K": [-334, -151, -36, null], "600 K": [-422, -230, -73, null], "900 K": [-474, -278, -105, null]}, "seebeck_coefficient_by_axis_microvolt_per_K": {"a": {"300 K": [-379, null, -58, null], "600 K": [-470, -275, -107, null], "900 K": [-523, -327, -147, null]}, "b": {"300 K": [-380, -192, -58, null], "600 K": [-470, -276, -108, null], "900 K": [-524, -328, -148, null]}, "c": {"300 K": [null, null, -58, null], "600 K": [-470, -275, -107, null], "900 K": [-523, -327, -147, null]}}, "conductivity_over_relaxation_time_1e18_per_ohm_m_s": {"300 K": [0.067, 0.67, 6.3, null], "600 K": [0.065, 0.65, 6.2, null], "900 K": [0.063, 0.63, 6.1, null]}, "conductivity_over_relaxation_time_by_axis_1e18_per_ohm_m_s": {"a": {"300 K": [0.067, null, 6.3, null], "600 K": [0.065, 0.65, 6.2, null], "900 K": [0.063, 0.63, 6.1, null]}, "b": {"300 K": [0.068, 0.68, 6.5, null], "600 K": [0.067, 0.66, 6.4, null], "900 K": [0.065, 0.65, 6.3, null]}, "c": {"300 K": [null, null, 6.2, null], "600 K": [0.064, 0.64, 6.1, null], "900 K": [0.062, 0.62, 6.0, null]}}, "fermi_level_above_the_conduction_band_bottom_eV": {"300 K": [-0.05, 0.02, 0.18, null], "600 K": [-0.15, -0.02, 0.17, null], "900 K": [-0.28, -0.09, 0.15, null]}, "conductivity_mass_in_electron_masses": {"300 K": [0.42, 0.42, 0.44, null], "600 K": [0.43, 0.43, 0.45, null], "900 K": [0.44, 0.45, 0.46, null]}, "seebeck_mass_in_electron_masses": {"300 K": [0.41, 0.41, 0.42, null], "600 K": [0.42, 0.42, 0.42, null], "900 K": [0.42, 0.42, 0.43, null]}, "highest_power_factor_over_relaxation_time_1e10_W_per_m_K2_s": {"300 K": 2.7, "600 K": 7.4, "900 K": 13}, "doping_at_that_power_factor_per_cm3": {"300 K": 2e+19, "600 K": 7e+19, "900 K": 1e+20}, "seebeck_coefficient_at_that_power_factor_microvolt_per_K": {"300 K": -134, "600 K": -133, "900 K": -134}, "gap_of_these_bands_eV": 3.74}, "structure": {"cell": {"a": 8.926, "b": 6.923, "c": 4.829}, "sites": [["In", "4a", 0, 0, 0], ["P", "4c", 0.1774, 0.25, 0.4822], ["O", "4c", 0.1219, 0.25, 0.7877], ["O", "4c", 0.3527, 0.25, 0.4611], ["O", "8d", 0.1256, 0.0639, 0.3459]], "relaxed_in": "r²SCAN", "starting_structure": "a calculated one from the Materials Project"}, "ground_state": {"method": "r²SCAN", "program": "dft", "energy_above_hull_meV_per_atom": 6, "magnetic_order": "none"}, "notes_on_the_results": {"notes": ["The bands have a gap of 3.74 eV, against a gap of 3.74 eV without spin–orbit coupling.", "Within 0.3 eV of their bottom, the conduction bands have minima at Γ (one valley).", "The sums count the calculated bands' states within 1.2 eV of the band edges, with BoltzTraP2's limit on the Fermi function's argument (fd._FD_XMAX) set to 60. For the second set, our script finds the mean squared velocity at each energy in bins of 0.005 meV, on up to eight randomly shifted k-meshes.", "BoltzTraP2 interpolated the bands from 460 k-points that symmetry leaves distinct, and misses further points near the edges by about 1 meV. The crystal's lattice planes lie up to 8.9 Å apart, so each k-point near a band edge was put on a line of 12 across the zone, at right angles to those planes. As a check, the sums were repeated with lines of half as many, and with a Fourier series that is smoother from one line to the next, each time with other random shifts. That changes the given tables of Seebeck coefficients and conductivities by 5% or less, with a coefficient's size taken as at least 86 μV/K and at most 500. Any that it changes by over 5%, or doesn't give, is null, as is an axis's coefficient wherever its conductivity is. So is any mass or power factor that rests on one, or itself changes by over 10%, or whose best doping isn't settled.", "A Seebeck coefficient is also null where the Fermi level would lie over 0.5 eV beyond the gap, which wasn't calculated.", "The remaining notes are on the crystal's structure and ground state.", "The crystal lies 6 meV per atom above another structure of this formula, a measured one (COD 2310636) in space group Cmcm."]}, "run_times": {"this_property": ["r²SCAN+SOC single point with band energies, 3 runs (24 atoms, 36 k-points): from 24 s (bands at 30 k-points) to 58 s (bands at 131 k-points) on 16 vCPUs (AMD EPYC), summing to 1.9 min.", "r²SCAN+SOC single point with band energies, 2 runs (24 atoms, 36 k-points): 2.1 min (bands at 140 k-points) and 3.0 min (bands at 139 k-points) on 16 vCPUs (Intel Xeon).", "BoltzTraP2, band interpolation and Boltzmann transport, 3 runs (24 atoms, 14 bands): from 27 s (460 irreducible k-points) to 30 s (299 irreducible k-points) on 4 vCPUs (AMD EPYC), summing to 86 s.", "BoltzTraP2, band interpolation and search for valleys (24 atoms, 14 bands, 187 irreducible k-points): 3 s on 4 vCPUs (AMD EPYC).", "Together these used 2.0 vCPU-hours."]}}